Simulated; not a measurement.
{"formula": "Li3Cr2HfS6", "space_group": "C2/m", "property": "magnetic ground state among collinear orders", "method": {"name": "r²SCAN", "program": "dft", "known_error": "On metals of V to Ni other than oxides and halides in our tests, it told rightly whether a magnet has a net moment or is an antiferromagnet in 82 of 96, made strong magnets' net moments 14% too large on average, and gave moments to 13 of 22 that have no magnetic order. Its competing phases and elements may have used any of our builds. Put on one zero, their energies agreed within 0.13 meV per atom in nine of ten, but about one magnetic run in fifty ended in another state."}, "notes": ["The moments are spins alone, and a site's is that within a sphere whose radius is about 0.4 of its atom's shortest bond.", "The values with spin–orbit coupling rest on a further run, with no atom moved and the spins started along c. All the others leave it out.", "Plain r²SCAN's moments in the antiferromagnetic metals that we tested were about right where the measured ones are large, but 1 to 2 μB too high where those are about 2 μB or less. Plain r²SCAN also gives moments, small or large, to many metals that have no magnetic order.", "Without a U, r²SCAN can turn an insulating sulfide or selenide with moments into a metal, as r²SCAN did GaV₄S₈ in our tests, though most such metals had no gap in HSE06 either.", "r²SCAN puts the magnetic metals Cr, Fe and Co too low in energy beside many of their compounds, so this crystal's energy above the hull may be too high."], "caution": "Some of these results are doubtful; see the notes after them.", "structure": {"cell": {"a": 6.166, "b": 10.801, "c": 6.38, "beta": 108.37}, "sites": [["Li", "2a", 0, 0, 0], ["Li", "4g", 0, 0.3328, 0], ["Cr", "4h", 0, 0.1676, 0.5], ["Hf", "2d", 0, 0.5, 0.5], ["S", "4i", 0.2405, 0, 0.7354], ["S", "8j", 0.2477, 0.1684, 0.267]], "relaxed_in": "r²SCAN", "starting_structure": "a calculated one from the Alexandria database"}, "values": {"magnetic_order": "antiferromagnetic", "kind_of_order_is_decided_in_this_method": true, "net_moment_μB_per_formula_unit": 0.0, "site_moments_μB": {"Cr": [3.08, -3.08]}, "with_spin_orbit": {"sizes_of_spin_moments_μB": {"Cr": 3.07}}, "without_it_on_the_same_k_points": {"sizes_of_spin_moments_μB": {"Cr": 3.08}}, "list_of_orders": [{"order": "the ground state's order (spins opposed in 2/3 of the Cr–Cr pairs at 3.59 Å, none at 6.19 Å, all at 6.23 Å, none at 6.38 Å and all at 6.41 Å)", "energy_meV_per_magnetic_atom": -3.9}, {"order": "parallel spins", "energy_meV_per_magnetic_atom": 0}, {"order": "spins opposed in 2/3 of the Cr–Cr pairs at 3.59 Å, all at 6.19 Å, half at 6.23 Å, all at 6.38 Å and half at 6.41 Å", "energy_meV_per_magnetic_atom": 1.0}, {"order": "spins opposed in 2/3 of the Cr–Cr pairs at 3.59 Å, none at 6.19 Å, all at 6.23 Å, all at 6.38 Å and none at 6.41 Å", "energy_meV_per_magnetic_atom": 2.7}, {"order": "spins opposed in all of the Cr–Cr pairs at 3.59 Å, none at 6.19 Å, none at 6.23 Å, none at 6.38 Å and all at 6.41 Å", "energy_meV_per_magnetic_atom": 17.9}]}, "ground_state": {"method": "r²SCAN", "program": "dft", "energy_above_hull_meV_per_atom": 33}, "notes_on_the_results": {"notes": ["By their coarse meshes of k-points, the list's energies can be several meV off.", "Spins are opposed in all of the Cr–Cr pairs at 3.56 Å and in none at 3.62 Å. The spins form alternating (100) layers, 2.9 Å apart.", "This is the lowest state found from 13 collinear starts. The list's distances and energies, per Cr, are from rougher runs with fewer k-points, on the structure relaxed from parallel spins. With the two compared states relaxed and with the full k-points, this state lies 5.5 meV per Cr below parallel spins. The list leaves out further states, from +3.0 up.", "The ground state's Fermi level lies about 0.2 eV above a gap of about 1.5 eV, with 2 electrons between them for every 24 atoms."]}}